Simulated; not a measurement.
{"formula": "La2MgTiO6", "space_group": "P2_1/c", "property": "point defect", "of": {"defect": "N on O's site", "site": ["O", "4e", 0.2635, 0.7087, 0.0404]}, "method": {"name": "HSE06 supercell at one k-point, with the atoms held where r²SCAN left them after a search in PBEsol, and corrected for its size", "program": "VASP 6.6.1, with our DFT code for the band gap and the permittivities, and pydefect 0.10.1 for the correction", "known_error": "Only two deep acceptors' levels were checked, which were 0.06 and 0.13 eV deeper than measured."}, "notes": ["In such a compound of Ti, HSE06's gap may be too wide as well as too narrow, and the levels' depths err with it.", "The remaining notes are on the crystal's structure and ground state.", "In a wide-gap oxide of Ti, V, Nb, Ta, Mo or W, the gap in r²SCAN is typically 0 to 15% below the measured edge of absorption, by our tests."], "caution": "Some of these results are doubtful; see the notes after them.", "structure": {"cell": {"a": 5.559, "b": 5.587, "c": 9.624, "beta": 125.19}, "sites": [["La", "4e", 0.2562, 0.032, 0.7495], ["Mg", "2a", 0, 0, 0], ["Ti", "2d", 0.5, 0, 0.5], ["O", "4e", 0.1795, 0.0172, 0.257], ["O", "4e", 0.2635, 0.7087, 0.0404], ["O", "4e", 0.3341, 0.2212, 0.0421]], "relaxed_in": "r²SCAN", "starting_structure": "a measured one from the Crystallography Open Database"}, "values": {"host_band_gap_eV": 4.94, "stable_charges": [3, 2, 0, -1], "further_charges_may_be_stable": true, "transition_levels": [{"charges": "+3/+2", "above_valence_band_eV": 1.47, "below_conduction_band_eV": 3.47}, {"charges": "+2/0", "above_valence_band_eV": 1.56, "below_conduction_band_eV": 3.38}, {"charges": "0/-1", "above_valence_band_eV": 1.73, "below_conduction_band_eV": 3.21}]}, "ground_state": {"method": "r²SCAN", "program": "our DFT code", "energy_above_hull_meV_per_atom": 0, "magnetic_order": "none"}, "notes_on_the_results": {"notes": ["Charges from +3 to −1 were calculated, in a supercell of 80 atoms whose images lie 11.1 Å apart. There, at one mean-value k-point, away from Γ, VASP relaxed 22 defect structures with PBEsol, and then, with r²SCAN, the best at each charge that the defect held. A relaxation stops, often at its first step in the second functional, once it is predicted to gain under 4 meV more in the first or 8 meV in the second, and that gain is counted. One that runs out of steps may have up to 50 meV left. The size correction (after Kumagai and Oba) uses a static permittivity of 30 to 33 by axis. Of three sites it is on the one that is lowest at a charge of −1, by 0.01 and 0.03 eV in PBEsol. Its other charges were started only there, and on another site its levels may differ.", "VASP then ran HSE06 on five of the defect's structures and on the perfect cell, with the atoms held. Those are the states that were stable in r²SCAN or might become so, and the hybrid hasn't tested any other charge. The valence-band top is the perfect cell's highest level, moved by r²SCAN's step from its k-point to the true top, and the gap of 4.9 eV is HSE06's by our DFT code.", "As the Fermi level rises through the gap, the defect's charge goes from +3 to +2, then 0, then −1. (+3/+2) lies 1.47 eV above the valence-band top and 3.47 eV below the conduction-band bottom. (+2/0) lies 1.56 eV above the valence-band top and 3.38 eV below the conduction-band bottom. It takes more than one electron at once (negative U), and there the charge +1 lies 0.28 eV higher. (0/−1) lies 1.73 eV above the valence-band top and 3.21 eV below the conduction-band bottom.", "Counting from the valence-band top, the study from r²SCAN's energies, in the same gap, has (+3/+2) at 1.25 eV; (+2/0) at 1.45 eV; (0/−1) at 1.80 eV.", "At a charge of −1, it has 1 Ti at 1.84 Å, 1 Mg at 2.09 Å and 3 La at 2.45 to 2.72 Å, where O had 1 Ti at 1.96 Å, 1 Mg at 2.07 Å and 3 La at 2.44 to 2.80 Å. At a charge of 0, with one unpaired electron and 68% of the atoms' spin on one N, it has 1 Ti at 2.01 Å, 1 Mg at 2.11 Å and 3 La at 2.49 to 2.77 Å, where O had 1 Ti at 1.96 Å, 1 Mg at 2.07 Å and 3 La at 2.44 to 2.80 Å. At a charge of +2, with one unpaired electron and 57% of the atoms' spin on one N, it has 1 O at 1.38 Å, 1 Ti at 1.98 Å and 2 La at 2.44 to 2.53 Å, where O had 1 Ti at 1.96 Å, 1 Mg at 2.07 Å and 3 La at 2.44 to 2.80 Å (of which 1 La is now 3.96 Å away and 1 Mg is now 3.06 Å away), and lies 1.1 Å off the site. At a charge of +3, it has 2 O at 1.46 Å, 1 Ti at 1.93 Å and 1 La at 2.38 Å, where O had 1 Ti at 1.96 Å, 1 Mg at 2.07 Å and 3 La at 2.44 to 2.80 Å (of which 2 La are now 2.91 to 4.05 Å away and 1 Mg is now 3.14 Å away), and lies 1.3 Å off the site.", "No charge more positive than +3 was calculated, though it may reach one, so a level may be missing. Only the nearest neighbours are listed, so longer bonds may be left out."]}, "run_times": {"this_property": ["Our DFT code, r²SCAN single point (20 atoms, 36 k-points): 18 s on 4 vCPUs (AMD EPYC).", "Our DFT code, HSE06 single point with band energies (20 atoms, 24 k-points, bands at 3 k-points): 62 s on 16 vCPUs (AMD EPYC).", "Our DFT code, r²SCAN single point with band energies (20 atoms, 72 k-points, bands at 4 k-points): 31 s on 4 vCPUs (AMD EPYC).", "Our DFT code, r²SCAN DFPT Γ-point phonons, permittivity and Born charges with their ground state (20 atoms, 36 k-points, further k-points of its own for the field's response): 52 s on 16 vCPUs (AMD EPYC).", "pydefect, finite-size charge corrections, 28 runs: 2 to 4 s each on 4 vCPUs (AMD EPYC), summing to 70 s.", "Its runs, timed or not, include those on the perfect crystal, and the semilocal search for the defect's structures."]}}